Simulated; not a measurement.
{"formula": "Pd2InSb", "space_group": "P-6m2", "property": "band gap", "method": {"name": "HSE06, without phonons or spin–orbit coupling, but for the values that name the coupling", "program": "dft", "known_error": "In our tests HSE06 closed several narrow gaps, of up to 0.3 eV, and an optical one of 0.75 eV. A zero can also be false where the real crystal has a lower symmetry."}, "values": {"band_gap_eV": 0.0, "band_gap_with_spin_orbit_eV": 0.0}, "structure": {"cell": {"a": 4.095, "c": 5.567}, "sites": [["Pd", "2g", 0, 0, 0.2537], ["In", "1c", "1/3", "2/3", 0], ["Sb", "1f", "2/3", "1/3", 0.5]], "relaxed_in": "r²SCAN", "starting_structure": "a calculated one, made by putting other elements into a structure from the Materials Project or the Crystallography Open Database and relaxing it with the learned potential PET-OMat"}, "ground_state": {"method": "r²SCAN", "program": "dft", "energy_above_hull_meV_per_atom": 32, "band_gap_eV": 0.0, "band_gap_with_spin_orbit_eV": 0.0, "magnetic_order": "none"}, "notes_on_the_results": {"notes": ["When HSE06 is made self-consistent with spin–orbit coupling, there is still no gap.", "The remaining notes are on the crystal's structure and ground state.", "Another structure of this formula, one from Alexandria in space group P2_1/c, lies 26 meV per atom below the crystal."]}, "run_times": {"this_property": ["HSE06 single point with band energies (4 atoms, 245 k-points, bands at 10 k-points): 34 s on 16 vCPUs (AMD EPYC).", "r²SCAN+SOC single point with band energies (4 atoms, 384 k-points, with a search for the band edges over many further k-points): 9 s on 16 vCPUs (AMD EPYC).", "HSE06+SOC single point with band energies (4 atoms, 245 k-points, bands at 4 k-points): 2.7 min on 16 vCPUs (AMD EPYC).", "Together these used 54 vCPU-minutes."]}}